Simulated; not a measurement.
{"formula": "Ba2NiSi3", "space_group": "P-62m", "property": "electric field gradients and quadrupole couplings", "method": {"name": "r²SCAN", "program": "our DFT code", "known_error": "In our tests on 74 crystals, 83 quadrupole couplings of various elements lay typically 10% from the measured ones, and within 25% four times in five, though small ones can be far off."}, "notes": ["The gradients are for atoms at rest. Vzz is the tensor's principal value of largest size. A coupling is the size of eQVzz/h, for the isotope's tabulated quadrupole moment Q (Stone, IAEA, INDC(NDS)-0833, 2021). A site's number counts its element's sites in the structure's order."], "caution": "Some of these results are doubtful; see the notes after them.", "values": {"sites": {"Ba1": {"Vzz_1e21_V_per_m2": 4.15, "asymmetry": 0.33, "Vzz_axis": "at right angles to c", "isotope": "137Ba", "quadrupole_coupling_size_MHz": 23.7, "highest_NQR_line_MHz": 12.1}, "Ba2": {"Vzz_1e21_V_per_m2": -8.02, "asymmetry": 0.08, "Vzz_axis": "at right angles to c", "isotope": "137Ba", "quadrupole_coupling_size_MHz": 45.8, "highest_NQR_line_MHz": 22.9}, "Ni1": {"Vzz_1e21_V_per_m2": 1.57, "asymmetry": 0.0, "isotope": "61Ni", "quadrupole_coupling_size_MHz": 6.16, "highest_NQR_line_MHz": 3.08}, "Ni2": {"Vzz_1e21_V_per_m2": 1.08, "asymmetry": 0.0, "isotope": "61Ni", "quadrupole_coupling_size_MHz": 4.23, "highest_NQR_line_MHz": 2.11}, "Si1": {"Vzz_1e21_V_per_m2": 1.34, "asymmetry": 0.1}, "Si2": {"Vzz_1e21_V_per_m2": 1.99, "asymmetry": 0.35}}}, "structure": {"cell": {"a": 11.429, "c": 3.89}, "sites": [["Ba", "3f", 0.2874, 0, 0], ["Ba", "3f", 0.6178, 0, 0], ["Ni", "1a", 0, 0, 0], ["Ni", "2c", "1/3", "2/3", 0], ["Si", "3g", 0.8777, 0, 0.5], ["Si", "6k", 0.2207, 0.5381, 0.5]], "relaxed_in": "r²SCAN", "starting_structure": "a measured one from the Crystallography Open Database"}, "ground_state": {"method": "r²SCAN", "program": "our DFT code", "energy_above_hull_meV_per_atom": 2, "magnetic_order": "none"}, "notes_on_the_results": {"notes": ["The gradient at Ni1 and Ni2 is less sure than the known error says. In our repeats of gradients over 0.3 × 10²¹ V/m² that passed our other checks, our DFT code's and VASP's sizes differed by over a quarter at 17 of 48 sites of Ni and 12 of 44 of Ir, against 4% of all others.", "At Ni1, Ni2, Si1 and Si2, a coarser mesh of k-points may change the gradient by up to a quarter, or by 0.04 × 10²¹ V/m² where it is small."]}, "run_times": {"this_property": ["Our DFT code, r²SCAN single point with electric field gradients, 2 runs (18 atoms): 20 s (325 k-points) and 27 s (576 k-points) on 16 vCPUs (AMD EPYC)."]}}